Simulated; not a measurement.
{"formula": "CaFeCoGe2", "space_group": "I-4m2", "property": "magnetic moments under pressure", "method": {"name": "r²SCAN, from cells of slightly less and more volume with the shape and atoms relaxed, at 0 K", "program": "dft", "known_error": "In our tests of r²SCAN on three strongly magnetic metals, the net moment's fall with pressure was within 12% of the measured one in two of them, but three times too small in YFe₂, and in 29 crystals whose d ln m/d ln V was 1 or more, another meta-GGA found no magnetic order in half, and typically differed by a factor of two in the rest."}, "notes": ["The remaining notes are on the crystal's structure and ground state.", "r²SCAN puts the magnetic metals Cr, Fe and Co too low in energy beside many of their compounds, so one that has been made can seem unstable, most of all where that element is among its competing phases.", "r²SCAN can give a metal moments that are too large, or that the real one lacks, and can choose the wrong order."], "caution": "The crystal's structure or ground state is in some doubt; see the notes after the results.", "values": {"log_moment_slope_with_log_volume": 1.45, "hydrostatic_bulk_modulus_GPa": 83.8}, "structure": {"cell": {"a": 3.997, "c": 10.498}, "sites": [["Ca", "2a", 0, 0, 0], ["Fe", "2c", 0, 0.5, 0.25], ["Co", "2d", 0, 0.5, 0.75], ["Ge", "4e", 0, 0, 0.3735]], "relaxed_in": "r²SCAN", "starting_structure": "a calculated one from the Alexandria database"}, "ground_state": {"method": "r²SCAN", "program": "dft", "energy_above_hull_meV_per_atom": 100, "magnetic_order": "antiferromagnetic"}, "notes_on_the_results": {"notes": ["With 2% less and more volume (steps of 0.02 in ln V), and the shape and atoms relaxed, in the same magnetic order, the pressure changes by +1.75 and −1.60 GPa, which is a bulk modulus of 83.8 GPa. Each 1% of volume changes a by 0.35% and c by 0.30%.", "The integral of the spin density's size, which is 0.87 μB per atom, changes by −3.01% when squeezed and by +2.78% when stretched, so d ln m/d ln V is 1.45.", "The remaining notes are on the crystal's structure and ground state.", "Against the structure on which the magnetic orders were first compared, the lowest one's relaxation strains the crystal by up to 2.7% and shifts atoms by up to 0.05 Å."]}, "run_times": {"this_property": ["r²SCAN relaxation in a fixed cell, 5 runs (10 atoms, 588 k-points, spin-polarised): from 26 s (1 step) to 43 s (3 steps) on 16 vCPUs (AMD EPYC), summing to 2.8 min."]}}